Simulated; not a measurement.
{"film": "Al3Ta", "face": "Al₃Ta(110)", "precursor": "Ta(CH3O)5", "co_reactants": ["Al(C2H5)3"], "about": "A calculated cycle of thermal atomic layer deposition (ALD), in growth on one face of the film itself, so it says nothing of nucleation on another material. Its values are calculated, and use a measurement only where they say so. The precursor and the process may never have been tried, and volatility wasn't calculated. * marks an adsorbed species, (g) a gas and (s) a solid. Formulas show which atoms are joined, and no multiple bonds.", "caveat": "In rev-vdW-DF2's tests of this slab with Cl, CO and an adatom, a finer k-mesh than the energies' moved an energy of adsorption by up to 0.01 eV (0.7%), a wider cell (where the site was the same) by 0.01 eV (0.6%), and more held layers by 0.04 eV (2.3%), where the percentages are of those energies' mean size.", "series": ["Thermal ALD on Al₃Ta(110) with Al(C2H5)3, in which the metal's precursor changes", "Thermal ALD on Al₃Ta(110) from Ta(CH3O)5, in which the co-reactant changes", "Thermal ALD from Ta(CH3O)5 and Al(C2H5)3, in which the film or its face changes"], "conditions": "Ta(CH3O)5 at 10 Pa for 2 s, then Al(C2H5)3 at 100 Pa for 10 s, each followed by 5 s in vacuum. Single Ta(CH3O)5 units are in equilibrium with larger molecules, which are taken to land as such units with no barrier. Single Al(C2H5)3 units are in equilibrium with larger molecules, which are taken to land as such units with no barrier.", "method": {"slab": "The slab was cut from the crystal at rev-vdW-DF2's lattice (a = 3.846, c = 8.550 Å), and is 8.1 Å thick, with its lowest 57% of atoms held and Al outermost. In rev-vdW-DF2 it had the lowest surface energy of 23 endings of 9 low-index faces that aren't polar, each in its smallest cell, at chemical potentials midway between those of the film's equilibria with its two neighbouring solids.", "dft": "Plane-wave PAW DFT in our DFT code. Each adsorbed fragment and each step was calculated alone on a slab about 11 to 14 Å wide. Learned potentials proposed poses and paths, and rev-vdW-DF2 gave the structures and the adsorbates' harmonic vibrations. r²SCAN+rVV10, optB88-vdW and RPBE are single points on those. optB88-vdW is close kin to rev-vdW-DF2, so their agreement shows little. RPBE has no dispersion, and can leave a molecule unbound on those structures, which acts as a false barrier to its landing, so its kinetics means little for bulky precursors.", "network": "The steps were listed by rule: the loss of each ligand, the scissions of small fragments, chosen transfers of H and of ligands, and the ways to volatile products. A step outside that list may be faster. A metal complex or silane that any of our cycles doses is taken only in the pose in which it lands, even where a step makes it on the face. Some have a form that is lower by 0.2 to about 2 eV, so such a step can be far too slow. No step here joins C* to C2*, which can matter. The co-reactant by itself runs on all this cycle's steps, which depend on the precursor's ligands, so its own deposit, and whether growth counts as self-limited, can differ greatly between cycles on one face.", "rates": "Harmonic transition-state theory, on the adsorbates' own modes less a saddle's lowest, with those under 50 cm⁻¹ raised to that, and ideal gases with their full entropy. There's no tunnelling, and equivalent paths count once. Diffusion and a molecule's landing in its adsorbed state are assumed to have no barrier. An atom joins or leaves a solid, with no barrier, as a bare adatom. On a flat face a lone one usually lies well above the solid, so the last ligand may leave more easily at a real step or island. A metal atom can also do so with one of the face's O, as at a kink, and in a further run with one halogen. Either can give etching, which may or may not be real. Where DFT's layers of a compound film's own elements, or of Al or Zn, gather into islands, atoms also pass straight between those and the solids, which can speed etching as well as growth, though a step's values are a lone adatom's. Other atoms first have to leave theirs.", "simulation": "Our own mean-field rate equations, with 15 sites a nm² and nothing fitted to measurements, ran from the clean face for up to 100 cycles. Residues can go on building up for thousands, so even a growth that isn't marked as still changing may later fall, or stop. By-products never return, one with a metal, Si or B but no C or H leaves no faster than its vapour pressure in that functional allows (where it isn't also a reactant, and the calculated solids and 100 Pa of O2 can make it up; RPBE's is often many powers of ten above the others', and can give false etching), and the face keeps its structure. In a cycle, residues stay on top and block the face, and a solid that their chemical potentials favour is only noted. The precursor was also run by itself, on the steps that all its cycles on this face share, and once more with its metal's carbides, nitrides, oxides and phosphides free to grow and one atomic layer of the film within reach. Any carbon of its own can also become graphite, with no barrier, in a third such run, and in no other. In those three its own O, and its N except on a nitride, are crowded as its other fragments are. No other solid has a surface of its own, so the model can miss the growth of an oxide that ends a real window. The cycles ended sooner only where they repeated exactly, or were very slow to integrate. Any others are marked as still changing if their deposit varied by over 5% plus 0.005 atoms a nm² in the last 30, unless they swing. A swing's mean can depend on the time steps. The metal and each calculated compound of the film's two elements can grow, with no barrier to nucleation or to mixing, though a bare metal atom reaches a compound only through its pure solid, and one atomic layer of the earlier film can react in each cycle, or in the whole of a reactant's run by itself. Many windows rest on that depth. Bare foreign adatoms that are under 1e-20 a site name no solid, unless the face also holds islands of them, or bare carbon chains.", "crowding": "A fragment's binding weakens as in DFT's layers of it, or of one with the same two or more atoms other than H, and steeply beyond the densest, which a small cell can make too sharp for a large ligand. Any other, and NH3, is raised by the layer's spreading pressure times its van der Waals footprint, and if it's volatile by at most its binding. Any attraction in DFT's layers is left out, unless single atoms gather into islands. A gas with a calculated vapour pressure counts as volatile above 1e-4 Pa, a sharp switch that can itself start or stop the growth. Only this cycle's own layers lend their curves, so another cycle on this face may crowd the same fragment differently. A molecule that may lie on top of the layer takes almost no room, so one that evaporates slowly can pile up past a layer. A metal complex's saddle is raised as its reactants are, and any other by the mean of its two sides. There are no hydrogen bonds between unlike species, so NH3 and H2O are hindered too much. In 5678 of our rev-vdW-DF2 calculations of a fragment or a saddle in a layer of another, made after this rule was chosen, the mean rise was 0.52 eV, and 0.80 eV by this rule, whose mean error was 0.50 eV (77% of the rises' mean size). 40% of those layers were of O, CO, Cl or F, and 75% on pure metals. A full layer can jam, since a step's products need their whole size in it, which can give a false lack of growth. Growth can be very sensitive to those sizes: making one residue 7% smaller cut one cycle's a hundredfold, and giving fragments that differ only in H their own sizes, in place of one, moved some onsets by over 200 K, in several functionals alike. The model also assumes that H crowds only H, that bare metal atoms crowd only each other, that a co-reactant's own O, N, halogen, Si, B, Al or Zn species crowd only each other (but for O beside a halide or oxide precursor), and that all the rest crowd each other. In DFT's layers those groups do crowd each other. The assumption stands in for a real layer's defects and for reactions on top of it, so the groups' amounts can add up to more than a real face holds. One further run has a single group."}, "checks_against_measurements": ["This model missed our pass mark against published processes (70% of each outcome right, and temperatures within 50 K, better than guessing their median and 75% in order). So did an earlier version, whose cases guided its changes. It ran at its own doses, on flat faces, and is fitted to no case, but wasn't built blind to any. Growth counted, self-limited or not, at any temperature that the paper tried, unless one foreign solid stayed favoured. The figures are rev-vdW-DF2's. Its new cases are too few for a pass. Of 6 processes that grew the metal, it grew it in 3, but all of those are just old cases with one more dose. In 6 that grew an oxide or a nitride, it grew no metal, but nothing else either. For 7 precursors, its temperatures of decomposition were a mean 219 K from the published ones (42% of the absolute temperature; +162 K with its sign), or 120 K (23%; +40 K) if their carbon can become graphite, against 85 K for guessing their median. Many of the published ones are only upper bounds, and one is disputed. On the old cases, which are no test of the changes, it grew the metal in 19 of the 24 that did (RPBE in 4, and rev-vdW-DF2 in 2 if every adsorbate crowds every other), and wrongly in 3 of the 11 that didn't. It was off by 78 K (16%; +58 K) in 18 lowest reported temperatures of growth, against 47 K for guessing, and by 267 K (50%; +255 K) in 8 of decomposition, or 126 K (24%; +37 K) with graphite, against 86 K. Temperatures outside 50 to 650 °C count as those ends, and without graphite 9 of the 15 precursors didn't decompose below 650 °C. Most of the processes that grew the metal burn the ligands of Ru, Rh or Ir, and none confirms the model's growth from a chloride, or of a silicide or an aluminide.", "Against the tabulated enthalpies of 26 whole reactions of 12 precursors (halides, carbonyls and RuO₄), for each molecule of precursor, the mean absolute error was 1.57 eV (47% of the mean size) in rev-vdW-DF2, 1.59 (47%) in r²SCAN+rVV10, 1.94 (57%) in optB88-vdW and 1.76 (52%) in RPBE. Every one was too far uphill in every method, so the methods' spread doesn't show this error. VASP repeated three of them in all but RPBE, and was a further 0.05 to 0.36 eV uphill (2% to 13% of the error). In rev-vdW-DF2, 93 differences between them of over 0.3 eV (5.1 on average) were 15% off, and 95% had the right sign. So rev-vdW-DF2 missed our pass mark (0.5 eV and 15%). For 3 that burn two precursors' ligands, the mean absolute error was 5.53 eV (8.9% of the mean size) in rev-vdW-DF2, 4.46 (7.1%) in r²SCAN+rVV10, 5.67 (9.1%) in optB88-vdW and 4.88 (7.8%) in RPBE. So rev-vdW-DF2 missed our pass mark (the same).", "Against 15 barriers of small molecules on Ru, Rh, Ir and NiAl, derived from measurements (three are those of functionals that match molecular beams, one of them RPBE), the mean absolute error was 0.41 eV (46% of the mean size) in rev-vdW-DF2, 0.50 (55%) in r²SCAN+rVV10, 0.35 (39%) in optB88-vdW and 0.16 (18%) in RPBE. On average rev-vdW-DF2 put the 7 from the gas 0.56 eV (77%) too low, the 5 splittings on the surface 0.29 eV (31%) too low and the 3 recombinations 0.28 eV (22%) too high. In rev-vdW-DF2, 29 differences between them of over 0.2 eV (0.87 on average) were 58% off, and 86% had the right sign. So rev-vdW-DF2 missed our pass mark (0.2 eV and 25%, with differences under 50% off and 85% right in sign). RPBE met it. Trends between faces are barely tested. No measured case had a halogen, a precursor or a large ligand, or was on Mo or a silicide.", "Against 9 binding energies of H, O and small molecules on Ru, Rh and Ir, derived from measurements, the mean absolute error was 0.33 eV (29% of the mean size) in rev-vdW-DF2, 0.49 (43%) in r²SCAN+rVV10, 0.33 (29%) in optB88-vdW and 0.29 (25%) in RPBE. In rev-vdW-DF2, all of them were too strong. RPBE's error is mostly that of NH₃ and two alkanes, which it binds too weakly or not at all. In rev-vdW-DF2, 7 differences between them of over 0.2 eV (0.61 on average) were 25% off, and 100% had the right sign. So rev-vdW-DF2 missed our pass mark (0.2 eV and 25%, with differences under 50% off and 85% right in sign). Trends between faces are barely tested. No measured case had a halogen, a precursor or a large ligand, or was on Mo or a compound."], "this_network": {"fragments": 44, "steps": {"with a saddle": 64, "with no saddle on their lowest proposed path": 3, "with an estimated top": 1, "dropped, since a fragment of theirs falls apart by itself": 1}, "layers": 13}, "how_steps_are_given": "Each functional's list is the reaction energy and the barrier (electronic, in eV), and log10 of the rate constant per second at 200, 300 and 400 °C. All are for the bare face, and count from reactants that lie apart, so crowding changes them. A rate is the constant times each reactant's coverage, and a landing's is for one site at its dose's pressure. The bonds and the prefactor are rev-vdW-DF2's, and the prefactor goes with the electronic barrier at 300 °C. The lists of fastest steps rank only scissions, chosen transfers and desorption, and not additions or most other reverse steps, which may be faster.", "cycle": {"simulation": "rev-vdW-DF2's at 150 °C", "outcome": "growth, off the film's composition, with solid TaC favoured; the co-reactant by itself, from the clean face, goes on depositing its own metal", "its last cycle's balance for each Ta atom, to two figures, without traces but with side reactions, which an endless supply of gas can make huge": "0.5 [Ta(CH3O)5]2(g) + 5 Al(C2H5)3(g) → 0.018 Ta2Al(s) + 0.96 Ta(s) + 5 Al(C2H5)2(CH3O)(g) + 4.1 C2H4(g) + 0.98 C2H6(g) + 1.6 H2(g)", "route": "One closed route along that cycle's net flows, for one unit of Ta. Others run beside it, so its net reaction needn't be the balance.", "net": {"reaction": "1/2 [Ta(CH3O)5]2(g) + 5 Al(C2H5)3(g) → Ta(s) + 5 Al(C2H5)2(CH3O)(g) + 5/2 C2H4(g) + 5/2 C2H6(g)", "electronic energy, and free energy at 200, 300 and 400 °C with each gas at 1 bar, in eV": {"rev-vdW-DF2": [0.66, -2.72, -3.4, -4.06], "r²SCAN+rVV10": [1.07, -2.31, -2.99, -3.65], "optB88-vdW": [0.86, -2.52, -3.2, -3.85], "RPBE": [-0.44, -3.82, -4.5, -5.15]}, "agreement": "The functionals agree on the sign at 300 °C, where they differ by up to 1.51 eV, or 43% of its mean size.", "by_other_methods": {"about": "Enthalpy at 298 K, partly from measurement. The gases and the solid's free atoms are in each method, in Gaussians, with rev-vdW-DF2's vibrations. The atoms condense by their elements' measured enthalpies of sublimation (CRC Handbook, 2000), and a compound forms from its elements in rev-vdW-DF2. It has no spin–orbit coupling, whose lowering of a heavy atom would put deposition further downhill. No rate or simulation uses it. Against the tabulated enthalpies of 12 reductions of gaseous halides and oxides by H₂, the mean absolute error was 0.46 eV (20% of the mean size) in ωB97M-V, 0.55 (23%) in ωB97M(2) and 0.35 (15%) in CCSD(T). So ωB97M-V missed our pass mark (0.5 eV and 15%). On the 26 reactions by which the slabs' methods were checked, the mean absolute error was 0.72 eV (21% of the mean size) in ωB97M-V, 0.85 (25%) in ωB97M(2) and 0.32 (9.4%) in CCSD(T). On the 3 that burn ligands, the mean absolute error was 1.68 eV (2.7% of the mean size) in ωB97M-V, 1.68 (2.7%) in ωB97M(2) and 0.32 (2.1%) in CCSD(T) (on the 1 that gave a value). No scored case had Rh or Ir.", "enthalpy_at_25_°C_eV": {"ωB97M-V": 0.35, "ωB97M(2)": 0.83}}}, "doses": [{"dose": "Ta(CH3O)5", "sum": "1/2 Ta2Al(s) + 1/2 [Ta(CH3O)5]2(g) + 3/2 C2H5* → Ta(s) + Ta(CH3O)5* + 1/2 Al(C2H5)3(g)", "steps": [{"step": "[Ta(CH3O)5]2(g) → 2 Ta(CH3O)5*", "times": "1/2", "rev-vdW-DF2": [-5.34, 0.0, 1.6, -0.9, -2.7], "r²SCAN+rVV10": [-5.89, 0.0, 3.3, 1.3, -0.8], "optB88-vdW": [-5.45, 0.0, 3.2, 0.8, -1.3], "RPBE": [-2.54, 0.0, -11.6, -11.8, -12.0]}, {"step": "Ta2Al(s) → 2 Ta(s) + Al*", "times": "1/2", "reaction_energy_eV": {"rev-vdW-DF2": 0.96, "r²SCAN+rVV10": 1.23, "optB88-vdW": 0.92, "RPBE": 1.01}}, {"step": "Al* + C2H5* → Al(C2H5)*", "times": "1/2", "rev-vdW-DF2": [0.09, 0.62, 5.8, 6.9, 7.7], "r²SCAN+rVV10": [-0.03, 0.57, 6.3, 7.3, 8.0], "optB88-vdW": [0.12, 0.66, 5.3, 6.5, 7.4], "RPBE": [0.07, 0.65, 5.5, 6.7, 7.5], "bonds_at_the_saddle": "Al–C 2.16 Å", "log10_prefactor": 12.4}, {"step": "Al(C2H5)* + C2H5* → Al(C2H5)2*", "times": "1/2", "note": "Its lowest proposed path had no saddle. Any further barrier is the height of a pose on that path over the lowest one.", "rev-vdW-DF2": [-0.23, 0.0, 13.0, 13.1, 13.1], "r²SCAN+rVV10": [-0.29, 0.0, 13.0, 13.1, 13.1], "optB88-vdW": [-0.23, 0.0, 13.0, 13.1, 13.1], "RPBE": [-0.13, 0.0, 12.9, 12.9, 13.0], "log10_prefactor": 13.1}, {"step": "Al(C2H5)2* + C2H5* → Al(C2H5)3*, with no saddle by assumption", "times": "1/2", "note": "Many starts of Al(C2H5)3* fell apart as they relaxed on the learned potential PET-MAD, so the simulation lets it split and rejoin with no saddle, beside any path that has one. DFT didn't test that.", "reaction_energy_eV": {"rev-vdW-DF2": -0.13, "r²SCAN+rVV10": -0.28, "optB88-vdW": -0.07, "RPBE": 0.22}}, {"step": "Al(C2H5)3* → Al(C2H5)3(g)", "times": "1/2", "rev-vdW-DF2": [1.42, 1.42, 4.6, 7.0, 8.8], "r²SCAN+rVV10": [1.61, 1.61, 2.5, 5.4, 7.3], "optB88-vdW": [1.39, 1.39, 4.9, 7.3, 9.0], "RPBE": [0.05, 0.05, 13.0, 13.1, 13.1], "log10_prefactor": 19.5}]}, {"dose": "Al(C2H5)3", "sum": "Ta(CH3O)5* + 11/2 Al(C2H5)3(g) → 1/2 Ta2Al(s) + 5 Al(C2H5)2(CH3O)(g) + 5/2 C2H4(g) + 5/2 C2H6(g) + 3/2 C2H5*", "steps": [{"step": "Ta(CH3O)5* → Ta(CH3O)4* + CH3O*", "note": "Its lowest proposed path had no saddle. Any further barrier is the height of a pose on that path over the lowest one.", "rev-vdW-DF2": [-0.17, 0.41, 7.0, 7.7, 8.2], "r²SCAN+rVV10": [-0.06, 0.47, 6.3, 7.2, 7.8], "optB88-vdW": [-0.15, 0.41, 7.0, 7.8, 8.3], "RPBE": [-0.06, 0.75, 3.3, 4.7, 5.7], "log10_prefactor": 11.3}, {"step": "Ta(CH3O)4* → Ta(CH3O)3* + CH3O*", "rev-vdW-DF2": [0.37, 1.05, 3.3, 5.3, 6.6], "r²SCAN+rVV10": [0.45, 1.19, 1.8, 4.0, 5.5], "optB88-vdW": [0.36, 1.04, 3.4, 5.3, 6.7], "RPBE": [0.22, 0.64, 7.6, 8.8, 9.6], "bonds_at_the_saddle": "Ta–O 3.21 Å", "log10_prefactor": 14.5}, {"step": "Al(C2H5)3(g) → Al(C2H5)3*", "times": "11/2", "rev-vdW-DF2": [-1.42, 0.0, 4.9, 4.8, 4.8], "r²SCAN+rVV10": [-1.61, 0.0, 4.9, 4.8, 4.8], "optB88-vdW": [-1.39, 0.0, 4.9, 4.8, 4.8], "RPBE": [-0.05, 0.0, -1.3, -1.2, -1.0]}, {"step": "Al(C2H5)3* → Al(C2H5)2* + C2H5*, with no saddle by assumption", "times": "11/2", "note": "Many starts of Al(C2H5)3* fell apart as they relaxed on the learned potential PET-MAD, so the simulation lets it split and rejoin with no saddle, beside any path that has one. DFT didn't test that.", "reaction_energy_eV": {"rev-vdW-DF2": 0.13, "r²SCAN+rVV10": 0.28, "optB88-vdW": 0.07, "RPBE": -0.22}}, {"step": "Ta(CH3O)3* → Ta(CH3O)2* + CH3O*", "rev-vdW-DF2": [0.34, 5.7, 7.1, 8.0], "r²SCAN+rVV10": [0.44, 0.87, 4.3, 5.9, 7.0], "optB88-vdW": [0.38, 0.72, 5.9, 7.2, 8.1], "RPBE": [0.09, 0.64, 6.7, 7.9, 8.7], "bonds_at_the_saddle": "Ta–O 3.14 Å", "log10_prefactor": 13.5}, {"step": "Al(C2H5)2* → Al(C2H5)* + C2H5*", "times": "1/2", "note": "Its lowest proposed path had no saddle. Any further barrier is the height of a pose on that path over the lowest one.", "rev-vdW-DF2": [0.23, 0.23, 10.8, 11.3, 11.6], "r²SCAN+rVV10": [0.29, 0.29, 10.1, 10.7, 11.2], "optB88-vdW": [0.23, 0.23, 10.7, 11.2, 11.6], "RPBE": [0.13, 0.13, 11.7, 12.0, 12.2], "log10_prefactor": 13.3}, {"step": "Ta(CH3O)2* → Ta(CH3O)* + CH3O*", "rev-vdW-DF2": [0.27, 0.65, 5.5, 6.7, 7.6], "r²SCAN+rVV10": [0.24, 4.6, 6.0, 7.0], "optB88-vdW": [0.24, 0.61, 5.9, 7.1, 7.9], "RPBE": [0.0, 0.75, 4.4, 5.8, 6.8], "bonds_at_the_saddle": "Ta–O 3.03 Å", "log10_prefactor": 12.4}, {"step": "Al(C2H5)* → Al* + C2H5*", "times": "1/2", "rev-vdW-DF2": [-0.09, 0.52, 7.0, 7.9, 8.5], "r²SCAN+rVV10": [0.03, 0.6, 6.1, 7.2, 8.0], "optB88-vdW": [-0.12, 0.55, 6.7, 7.7, 8.4], "RPBE": [-0.07, 0.57, 6.4, 7.4, 8.2], "bonds_at_the_saddle": "Al–C 2.16 Å", "log10_prefactor": 12.5}, {"step": "Ta(CH3O)* → Ta* + CH3O*", "rev-vdW-DF2": [0.57, 1.0, 1.3, 3.1, 4.4], "r²SCAN+rVV10": [0.8, 1.25, -1.4, 0.9, 2.5], "optB88-vdW": [0.54, 0.96, 1.7, 3.4, 4.7], "RPBE": [0.89, 1.33, -2.2, 0.3, 2.0], "bonds_at_the_saddle": "Ta–O 2.81 Å", "log10_prefactor": 11.9}, {"step": "Al(C2H5)2* + CH3O* → Al(C2H5)2(CH3O)*", "times": "5", "rev-vdW-DF2": [-0.56, 0.0, 13.0, 12.7, 12.5], "r²SCAN+rVV10": [-0.68, 0.0, 13.0, 13.1, 12.8], "optB88-vdW": [-0.57, 0.0, 12.9, 12.6, 12.4], "RPBE": [-0.36, 0.08, 10.8, 10.9, 11.0], "bonds_at_the_saddle": "Al–O 2.61 Å", "log10_prefactor": 12.7}, {"step": "Al(C2H5)2(CH3O)* → Al(C2H5)2(CH3O)(g)", "times": "5", "rev-vdW-DF2": [2.15, 2.15, -3.1, 0.8, 3.4], "r²SCAN+rVV10": [2.39, 2.39, -5.6, -1.3, 1.6], "optB88-vdW": [2.16, 2.16, -3.3, 0.6, 3.3], "RPBE": [0.85, 0.85, 10.8, 12.2, 13.1], "log10_prefactor": 19.7}, {"step": "C2H5* → C2H4* + H*", "times": "5/2", "rev-vdW-DF2": [0.79, 1.28, 0.4, 2.6, 4.2], "r²SCAN+rVV10": [0.89, 1.37, -0.6, 1.8, 3.5], "optB88-vdW": [0.76, 1.27, 0.6, 2.7, 4.3], "RPBE": [0.91, 1.33, 0.0, 2.2, 3.8], "bonds_at_the_saddle": "C–H 1.97 Å", "log10_prefactor": 13.9}, {"step": "C2H5* + H* → C2H6*", "times": "5/2", "rev-vdW-DF2": [-0.56, 1.05, 1.8, 3.8, 5.1], "r²SCAN+rVV10": [-0.64, 1.04, 1.9, 3.8, 5.2], "optB88-vdW": [-0.52, 1.12, 1.0, 3.1, 4.6], "RPBE": [-0.74, 1.09, 1.4, 3.5, 4.9], "bonds_at_the_saddle": "C–H 1.64 Å", "log10_prefactor": 13.0}, {"step": "C2H4* → C2H4(g)", "times": "5/2", "rev-vdW-DF2": [0.63, 0.63, 10.1, 11.2, 11.9], "r²SCAN+rVV10": [0.6, 0.6, 10.4, 11.4, 12.1], "optB88-vdW": [0.68, 0.68, 9.6, 10.7, 11.5], "RPBE": [0.16, 0.16, 13.0, 13.1, 13.1], "log10_prefactor": 16.7}, {"step": "C2H6* → C2H6(g)", "times": "5/2", "rev-vdW-DF2": [0.21, 0.21, 12.0, 12.2, 12.3], "r²SCAN+rVV10": [0.21, 0.21, 12.0, 12.2, 12.3], "optB88-vdW": [0.26, 0.26, 11.5, 11.7, 11.9], "RPBE": [-0.08, 0.0, 13.0, 13.1, 13.1], "log10_prefactor": 14.0}, {"step": "Ta* → Ta(s)", "reaction_energy_eV": {"rev-vdW-DF2": -2.2, "r²SCAN+rVV10": -2.41, "optB88-vdW": -2.14, "RPBE": -2.03}}, {"step": "2 Ta(s) + Al* → Ta2Al(s)", "times": "1/2", "reaction_energy_eV": {"rev-vdW-DF2": -0.96, "r²SCAN+rVV10": -1.23, "optB88-vdW": -0.92, "RPBE": -1.01}}]}]}, "competing_reactions": {"fastest_steps_of_each_reactant_and_ligand": {"Ta(CH3O)5*": [{"step": "Ta(CH3O)5* → Ta(CH3O)4* + CH3O*", "values": "as above"}, {"step": "Ta(CH3O)5* + H* → Ta(CH3O)4* + CH3OH*", "rev-vdW-DF2": [0.65, 1.67, -4.0, -0.9, 1.2], "r²SCAN+rVV10": [1.83, -5.6, -2.3, 0.0], "optB88-vdW": [0.75, 1.78, -5.0, -1.8, 0.5], "RPBE": [0.6, 1.83, -5.6, -2.3, 0.1], "bonds_at_the_saddle": "Ta–O 3.76 Å, O–H 1.35 Å", "log10_prefactor": 13.8}, {"step": "Ta(CH3O)5* → Ta(CH3O)5(g)", "rev-vdW-DF2": [3.4, 3.4, -14.8, -8.7, -4.4], "r²SCAN+rVV10": [3.8, 3.8, -19.1, -12.2, -7.4], "optB88-vdW": [3.54, 3.54, -16.4, -10.0, -5.5], "RPBE": [1.38, 1.38, 6.7, 9.0, 10.7], "log10_prefactor": 21.1}], "Al(C2H5)3*": [{"step": "Al(C2H5)3* → Al(C2H5)2* + C2H5*, with no saddle by assumption", "values": "as above"}, {"step": "Al(C2H5)3* → Al(C2H5)2* + C2H5*", "rev-vdW-DF2": [0.13, 0.13, 12.6, 12.7, 12.8], "r²SCAN+rVV10": [0.28, 0.28, 11.8, 12.2, 12.3], "optB88-vdW": [0.07, 0.07, 12.8, 12.9, 13.0], "RPBE": [-0.22, 0.0, 13.0, 13.1, 13.1], "bonds_at_the_saddle": "Al–C 2.90 Å", "log10_prefactor": 13.8}, {"step": "Al(C2H5)3* → Al(C2H5)3(g)", "values": "as above"}], "CH3O*": [{"step": "CH3O* → CH3* + O*", "rev-vdW-DF2": [-0.79, 1.54, -1.3, 1.4, 3.3], "r²SCAN+rVV10": [-0.79, 1.52, -1.2, 1.5, 3.4], "optB88-vdW": [-0.89, 1.45, -0.4, 2.1, 3.9], "RPBE": [-0.74, 1.53, -1.3, 1.4, 3.3], "bonds_at_the_saddle": "C–O 2.21 Å", "log10_prefactor": 14.9}, {"step": "CH3O* → HCHO* + H*", "rev-vdW-DF2": [1.21, 1.88, -6.5, -3.3, -1.0], "r²SCAN+rVV10": [1.3, 1.95, -7.2, -3.9, -1.5], "optB88-vdW": [1.22, 1.97, -7.4, -4.0, -1.6], "RPBE": [1.45, 2.13, -9.1, -5.4, -2.9], "bonds_at_the_saddle": "C–H 1.49 Å", "log10_prefactor": 13.3}], "C2H5*": [{"step": "C2H5* → C2H4* + H*", "values": "as above"}, {"step": "C2H5* → CH3CH* + H*", "rev-vdW-DF2": [0.6, 1.56, -2.9, -0.2, 1.6], "r²SCAN+rVV10": [0.66, 1.54, -2.6, 0.0, 1.8], "optB88-vdW": [0.58, 1.68, -4.2, -1.3, 0.7], "RPBE": [0.75, 1.9, -6.4, -3.2, -0.9], "bonds_at_the_saddle": "C–H 1.68 Å", "log10_prefactor": 13.5}, {"step": "C2H5* → CH2* + CH3*", "rev-vdW-DF2": [0.18, 2.0, -7.6, -4.0, -1.4], "r²SCAN+rVV10": [0.21, 2.07, -8.3, -4.6, -1.9], "optB88-vdW": [0.12, 2.0, -7.6, -4.0, -1.5], "RPBE": [0.23, 2.1, -8.6, -4.9, -2.2], "bonds_at_the_saddle": "C–C 2.33 Å", "log10_prefactor": 13.6}]}, "the_precursor_alone": {"about": "One dose and purge of the precursor on the clean face at 400 °C, in rev-vdW-DF2's simulation.", "gases_given_off_less_taken_up_per_nm2": {"CH3(g)": 20, "Ta(CH3O)5(g)": -4.3, "H2(g)": 1.1, "C2H2(g)": 0.61, "CH4(g)": 0.14, "CH3OH(g)": 0.036}, "left_on_each_nm2": {"O*": 22, "Al*": 0.23}, "one_of_its_routes": "1/5 Al3Ta(s) + Ta(CH3O)5(g) → 3/5 Ta2Al(s) + 5 CH3(g) + 5 O*", "steps": [{"step": "Ta(CH3O)5(g) → Ta(CH3O)5*", "rev-vdW-DF2": [-3.4, 0.0, 3.6, 3.6, 3.6], "r²SCAN+rVV10": [-3.8, 0.0, 3.1, 3.6, 3.6], "optB88-vdW": [-3.54, 0.0, 3.4, 3.6, 3.6], "RPBE": [-1.38, 0.0, 3.6, 3.6, 3.6]}, {"step": "Ta(CH3O)5* → Ta(CH3O)4* + CH3O*", "values": "as above"}, {"step": "Ta(CH3O)4* → Ta(CH3O)3* + CH3O*", "values": "as above"}, {"step": "Ta(CH3O)3* → Ta(CH3O)2* + CH3O*", "values": "as above"}, {"step": "Ta(CH3O)2* → Ta(CH3O)* + CH3O*", "values": "as above"}, {"step": "Ta(CH3O)* → Ta* + CH3O*", "values": "as above"}, {"step": "CH3O* → CH3* + O*", "times": "5", "values": "as above"}, {"step": "CH3* → CH3(g)", "times": "5", "rev-vdW-DF2": [2.13, 2.13, -6.2, -2.5, 0.1], "r²SCAN+rVV10": [1.94, 1.94, -4.2, -0.8, 1.5], "optB88-vdW": [2.14, 2.14, -6.3, -2.6, 0.0], "RPBE": [1.8, 1.8, -2.7, 0.4, 2.6], "log10_prefactor": 16.2}, {"step": "Ta* → Ta(s)", "values": "as above"}, {"step": "2/5 Al3Ta(s) → 1/5 Ta2Al(s) + Al*", "times": "1/2", "reaction_energy_eV": {"rev-vdW-DF2": 0.61, "r²SCAN+rVV10": 0.75, "optB88-vdW": 0.59, "RPBE": 0.6}}, {"step": "2 Ta(s) + Al* → Ta2Al(s)", "times": "1/2", "values": "as above"}]}, "by_thermodynamics": {"about": "Each reactant's most favourable overall reaction by itself or with the film, whatever its rate, among the calculated solids and this network's gases, by rev-vdW-DF2's free energy at 300 °C.", "Ta(CH3O)5": {"reaction": "2 Al3Ta(s) + Ta(CH3O)5(g) → 5/3 Al2O3(s) + 2/3 Al4C3(s) + 3 TaC(s) + 15/2 H2(g)", "electronic energy, and free energy at 200, 300 and 400 °C with each gas at 1 bar, in eV": {"rev-vdW-DF2": [-13.99, -18.22, -18.75, -19.29], "r²SCAN+rVV10": [-14.69, -18.92, -19.45, -19.99], "optB88-vdW": [-15.02, -19.25, -19.78, -20.33], "RPBE": [-9.4, -13.63, -14.15, -14.7]}, "agreement": "The functionals agree on the sign at 300 °C, where they differ by up to 5.63 eV, or 31% of its mean size."}, "Al(C2H5)3": {"reaction": "21/13 Al3Ta(s) + Al(C2H5)3(g) → 19/13 Al4C3(s) + 21/13 TaC(s) + 15/2 H2(g)", "electronic energy, and free energy at 200, 300 and 400 °C with each gas at 1 bar, in eV": {"rev-vdW-DF2": [-0.41, -5.11, -5.76, -6.42], "r²SCAN+rVV10": [-0.19, -4.88, -5.53, -6.19], "optB88-vdW": [-1.0, -5.69, -6.34, -7.01], "RPBE": [2.08, -2.62, -3.27, -3.93]}, "agreement": "The functionals agree on the sign at 300 °C, where they differ by up to 3.07 eV, or 59% of its mean size."}}, "decomposition_in_the_gas": {"method": "Single points in Gaussian bases in our DFT code, on PBE0-D3(BJ) structures, for the single steps that a search with the learned potential OrbMol-v2 found likeliest. Saddles have transition-state theory's rates, and bonds that break without one a ceiling, from rejoining at every collision. The rates are for 10 Pa of the vapour in 100 Pa of N2, and are forward ones alone, so less is lost where the products rejoin. Surfaces, chains and routes of several steps aren't counted, and can be far faster. Against 5 measured rates of silanes' and aluminium alkyls' eliminations at high pressure, the rates were off by a mean factor of 18.1 in ωB97M-V, 19.8 in PBE0-D3(BJ) and 86.0 in r²SCAN-D4. As free-energy barriers, in ωB97M-V, 8 differences between them of over 0.2 eV (0.68 on average) were 29% off, and 100% had the right sign. So ωB97M-V missed our pass mark (tenfold, with differences under 50% off and 85% right in sign). No transition metal's rate was checked, nor the slowing at low pressure. These rates aren't in the simulation.", "Ta(CH3O)5": {"fastest_at_400_°C": "Ta(CH3O)5 → Ta(CH3O)3(HCHO) + CH3OH", "doubts": ["Some of these results are doubtful; see the notes after them."], "log10 of the calculated channels' forward rate per second at 200, 300 and 400 °C": {"ωB97M-V": [-10.2, -5.4, -2.7], "PBE0-D3(BJ)": [-8.1, -4.4, -1.9], "r²SCAN-D4": [-7.9, -4.2, -1.7], "ωB97M(2)": [-10.1, -5.1, -2.4], "CCSD(T)": [-10.1, -5.3, -2.6]}, "notes_on_the_results": {"doubts": ["The total lacks Ta(CH3O)5 → TaH(CH3O)4 + HCHO, which has no rate but may be faster.", "The splitting of Ta2(CH3O)10 isn't counted as decomposition. In ωB97M-V, under 0.1% of the formula units in 10 Pa are single Ta(CH3O)5 at 100 °C, and 100% at 400 °C. The total lacks their reactions with each other, and the oligomers' own channels."]}}, "Al(C2H5)3": {"fastest_at_400_°C": "Al(C2H5)3 → AlH(C2H5)2 + C2H4", "log10 of the calculated channels' forward rate per second at 200, 300 and 400 °C": {"ωB97M-V": [-1.5, 1.0, 2.8], "PBE0-D3(BJ)": [-0.8, 1.6, 3.3], "r²SCAN-D4": [0.5, 2.6, 4.2], "ωB97M(2)": [-2.0, 0.6, 2.4], "CCSD(T)": [-1.8, 0.8, 2.6]}}}}, "simulated_growth": {"about": "Simulated every 25 °C. Growth is the metal's atoms a nm² in the last cycle, and counts from 0.15. It's unlimited, as in chemical vapour deposition, if it's over 30 or if a dose of the precursor by itself still deposits over a quarter as much after 200 to 1,900 s of it, on the shared steps, which lack any traps or routes that this cycle's add. That deposit may then still be changing, by tenfold or more. What one reactant deposits otherwise is named at about that share, and etching is a net loss of the metal. Such rates assume an endless supply of gas. Self-limited growth needn't be saturated, since the cycle may clear the residues that stop a reactant by itself. A window is where growth is self-limited, the metal's share of the deposit is within 9 at.% of the film's, the precursor doesn't go on depositing with its residues, and no foreign solid is named. One is named only if it's favoured at the end of every dose (in unlimited growth, of the precursor's), among the elements and the incomplete set of compounds, nearly all binary, that were calculated. The face also has to hold over one atom a nm² of each of its foreign elements, even if only in whole ligands, so a solid may be favoured within a window too. Of several, the one that gains most for each of its atoms is named, though another may be more stable. All four functionals put every checked deposition from a halide, a carbonyl or RuO4 too far uphill, by about half of its enthalpy's mean size, so a lack of growth, or etching, may be false even where they agree.", "doubt": "The precursor's carbon has no sink in the model's main runs, so any that stays shuts the face, and limits the growth by assumption. A lack of deposition by the precursor alone, or a window's upper end, is therefore no sign that it's stable. In the other limit, if its carbon can also become graphite with no barrier, which may be too easy, the precursor alone still stops up to 650 °C in rev-vdW-DF2. Other residues, or fragments that don't reach bare C, can still shut the face, so that is no sign of stability either. Near or below the simulated amounts of O*, DFT's layers rebuild the face or react, so their saturation is unsure, and a real face may go on reacting.", "rev-vdW-DF2": {"outcomes": {"50 to 75 °C": "no growth of Al3Ta, with solid Al2O3 favoured", "100 °C": "no growth of Al3Ta, with solid TaC favoured", "125 °C": "no growth of Al3Ta, with solid TaC favoured; the co-reactant by itself, from the clean face, goes on depositing its own metal", "150 °C": "growth, off the film's composition, with solid TaC favoured; the co-reactant by itself, from the clean face, goes on depositing its own metal", "175 °C": "growth, with solid Al2O3 favoured; the co-reactant by itself, from the clean face, goes on depositing its own metal", "200 °C": "growth, off the film's composition, with solid Al2O3 favoured; the co-reactant by itself, from the clean face, goes on depositing its own metal", "225 °C": "the cycles deposit an excess of the co-reactant's metal, off the film's composition, with solid Al2O3 favoured; the co-reactant by itself, from the clean face, goes on depositing its own metal", "250 °C": "the cycles deposit an excess of the co-reactant's metal, with solid Al2O3 favoured; the co-reactant by itself, from the clean face, goes on depositing its own metal", "275 to 475 °C": "no growth of Al3Ta, with solid Al2O3 favoured; the co-reactant by itself, from the clean face, goes on depositing its own metal", "500 to 600 °C": "the cycles deposit an excess of the co-reactant's metal, with solid Al2O3 favoured; the co-reactant by itself, from the clean face, goes on depositing its own metal", "625 °C": "the cycles deposit an excess of the co-reactant's metal, off the film's composition, with solid Al2O3 favoured; the co-reactant by itself, from the clean face, goes on depositing its own metal", "650 °C": "the cycles deposit an excess of the co-reactant's metal, off the film's composition; the co-reactant by itself, from the clean face, goes on depositing its own metal"}, "°C": [100, 150, 200, 250, 300, 350, 400], "Ta in a cycle": [0.013, 0.42, 1.2, 0.065, 0, 0, 0], "Al in a cycle": [-0.017, 0.0074, 20, 25, 0, 0.0073, 0], "Ta from the precursor alone, with no sink for its carbon": [0, 0, 0, 0, 0, 0, 0], "Ta from the precursor alone, if its residues can form solids, and its carbon graphite, with no barrier": [0, 0, 0, 0.012, 0, 0, 0], "atoms from Al(C2H5)3 alone, in one dose after a long exposure of the clean face": [0, 1.3, 31, 420, 3700, 17000, 59000], "still_changing_in_the_last_cycle": "100 to 125, 200 to 250 and 425 °C", "earlier_cycles_that_did_grow_where_the_last_doesn't,_if_ten_or_more": {"125 °C": 16, "275 °C": 13}, "C left in broken ligands by its first dose": [0, 0, 0, 0.073, 0.1, 0, 0], "at_125_°C_where_the_cycles_give_no_growth": {"left_on_each_nm2": {"Al(C2H5)2(CH3O)*": 1.7, "Ta(CH3O)4*": 1.3, "H*": 1.2, "Ta(CH3O)5*": 0.41}, "most_limiting_step": "C2H5* → C2H4* + H*, in the dose and purge of Al(C2H5)3. Its barrier on the bare face is 1.28 eV. Made ten times faster both ways, it raises the growth a few cycles later from 0.059 to 0.17, the most of 15 tried that pile up no residue. Over the last 20 of 200 more cycles the mean growth is 0.17 with that haste, and 0.059 without."}}, "r²SCAN+rVV10": {"outcomes": {"50 to 75 °C": "no growth of Al3Ta, with solid Al2O3 favoured", "100 to 150 °C": "no growth of Al3Ta, with solid TaC favoured", "175 °C": "no growth of Al3Ta, with solid TaC favoured; the co-reactant by itself, from the clean face, goes on depositing its own metal", "200 °C": "growth, with solid TaC favoured; the co-reactant by itself, from the clean face, goes on depositing its own metal", "225 °C": "growth, with solid Al2O3 favoured; the co-reactant by itself, from the clean face, goes on depositing its own metal", "250 °C": "the cycles deposit an excess of the co-reactant's metal, with solid Al2O3 favoured; the co-reactant by itself, from the clean face, goes on depositing its own metal", "275 to 525 °C": "no growth of Al3Ta, with solid Al2O3 favoured; the co-reactant by itself, from the clean face, goes on depositing its own metal", "550 to 650 °C": "the cycles deposit an excess of the co-reactant's metal, with solid Al2O3 favoured; the co-reactant by itself, from the clean face, goes on depositing its own metal"}, "°C": [100, 150, 200, 250, 300, 350, 400], "Ta in a cycle": [0, 0.038, 0.29, 0.11, 0, 0, 0], "Al in a cycle": [-0.011, 0, 0.69, 4.1, 0, 0, 0.0059], "Ta from the precursor alone, with no sink for its carbon": [0, 0, 0, 0.0065, 0, 0, 0], "Ta from the precursor alone, if its residues can form solids, and its carbon graphite, with no barrier": [0, 0, 0, 0.0065, 0, 0, 0], "atoms from Al(C2H5)3 alone, in one dose after a long exposure of the clean face": [0, 0.1, 3.2, 57, 440, 2300, 9200], "still_changing_in_the_last_cycle": "125 to 150, 225 to 275 and 475 °C", "where_the_film_loses_almost_only_Al,_which_can't_last": "100 °C", "earlier_cycles_that_did_grow_where_the_last_doesn't,_if_ten_or_more": {"275 °C": 55, "300 °C": 28}, "C left in broken ligands by its first dose": [0, 0, 0, 0, 0, 0, 0], "at_175_°C_where_the_cycles_give_no_growth": {"left_on_each_nm2": {"Al(C2H5)2(CH3O)*": 1.5, "Ta(CH3O)4*": 1.0, "Ta(CH3O)5*": 0.78, "H*": 0.27}, "most_limiting_step": "Al(C2H5)2(CH3O)* → Al(C2H5)2(CH3O)(g), in the dose and purge of Al(C2H5)3. Its barrier on the bare face is 2.39 eV. Made ten times faster both ways, it raises the growth a few cycles later from 0.032 to 0.083, the most of 15 tried that pile up no residue. Over the last 20 of 200 more cycles the mean growth is 0.093 with that haste, and 0.032 without."}}, "optB88-vdW": {"outcomes": {"50 to 100 °C": "no growth of Al3Ta, with solid Al2O3 favoured", "125 °C": "no growth of Al3Ta, with solid TaC favoured; the co-reactant by itself, from the clean face, goes on depositing its own metal", "150 °C": "growth, off the film's composition, with solid TaC favoured; the co-reactant by itself, from the clean face, goes on depositing its own metal", "175 °C": "growth, with solid Al2O3 favoured; the co-reactant by itself, from the clean face, goes on depositing its own metal", "200 °C": "growth, off the film's composition, with solid Al2O3 favoured; the co-reactant by itself, from the clean face, goes on depositing its own metal", "225 °C": "the cycles deposit an excess of the co-reactant's metal, with solid Al2O3 favoured; the co-reactant by itself, from the clean face, goes on depositing its own metal", "250 to 475 °C": "no growth of Al3Ta, with solid Al2O3 favoured; the co-reactant by itself, from the clean face, goes on depositing its own metal", "500 to 650 °C": "the cycles deposit an excess of the co-reactant's metal, with solid Al2O3 favoured; the co-reactant by itself, from the clean face, goes on depositing its own metal"}, "°C": [100, 150, 200, 250, 300, 350, 400], "Ta in a cycle": [0.017, 0.62, 0.59, 0, 0, 0, 0], "Al in a cycle": [-0.023, 0.014, 15, 0, 0, 0, 0], "Ta from the precursor alone, with no sink for its carbon": [0, 0, 0, 0, 0, 0, 0], "Ta from the precursor alone, if its residues can form solids, and its carbon graphite, with no barrier": [0, 0, 0, 0, 0, 0, 0], "atoms from Al(C2H5)3 alone, in one dose after a long exposure of the clean face": [0, 1.7, 42, 560, 4800, 26000, 85000], "still_changing_in_the_last_cycle": "175 to 225, 375 and 425 °C", "earlier_cycles_that_did_grow_where_the_last_doesn't,_if_ten_or_more": {"100 °C": 29, "125 °C": 11, "250 °C": 37}, "C left in broken ligands by its first dose": [0, 0, 0.012, 0.09, 0.99, 0.0056, 0], "at_125_°C_where_the_cycles_give_no_growth": {"left_on_each_nm2": {"H*": 3.3, "Al(C2H5)2(CH3O)*": 1.8, "Ta(CH3O)5*": 0.96, "Ta(CH3O)4*": 0.79}, "most_limiting_step": "C2H5* → C2H4* + H*, in the dose and purge of Al(C2H5)3. Its barrier on the bare face is 1.27 eV. Made ten times faster both ways, it raises the growth a few cycles later from 0.059 to 0.14, the most of 13 tried that pile up no residue. Over the last 20 of 200 more cycles the mean growth is 0.14 with that haste, and 0.059 without."}}, "RPBE": {"outcomes": {"50 to 150 °C": "no growth of Al3Ta, with solid Al2O3 favoured", "175 °C": "no growth of Al3Ta, with solid TaC favoured", "200 °C": "no growth of Al3Ta, with solid Al2O3 favoured", "225 to 325 °C": "no growth of Al3Ta, with solid Al2O3 favoured; the co-reactant by itself, from the clean face, goes on depositing its own metal", "350 to 650 °C": "the cycles deposit an excess of the co-reactant's metal, with solid Al2O3 favoured; the co-reactant by itself, from the clean face, goes on depositing its own metal"}, "°C": [100, 150, 200, 250, 300, 350, 400], "Ta in a cycle": [0, 0.011, 0.048, 0.0057, 0, 0, 0], "Al in a cycle": [0, -0.028, 0.037, 0.017, 0.28, 2.4, 8.2], "Ta from the precursor alone, with no sink for its carbon": [0, 0, 0.016, 0.0074, 0, 0, 0], "Ta from the precursor alone, if its residues can form solids, and its carbon graphite, with no barrier": [0, 0, 0.017, 0.023, 0.0098, 0.0095, 0.0097], "atoms from Al(C2H5)3 alone, in one dose after a long exposure of the clean face": [0, 0, 0.1, 1.2, 5.8, 7.9, 8.9], "still_changing_in_the_last_cycle": "50, 100 to 150 and 200 to 375 °C", "C left in broken ligands by its first dose": [0, 0, 0.23, 0.34, 0, 0, 0], "at_325_°C_where_the_cycles_give_no_growth": {"left_on_each_nm2": {"Al*": 15, "O*": 15}, "most_limiting_step": "The face is still slowly filling with O, of which the doses remove less than they bring."}}, "rev-vdW-DF2, if every adsorbate crowds every other": {"50 to 100 °C": "no growth of Al3Ta, with solid Al2O3 favoured", "125 to 150 °C": "no growth of Al3Ta, with solid TaC favoured", "175 °C": "growth, off the film's composition, with solid TaC favoured; the co-reactant by itself, from the clean face, goes on depositing its own metal", "200 °C": "growth, with solid Al4C3 favoured; the co-reactant by itself, from the clean face, goes on depositing its own metal", "225 °C": "growth, with solid Al2O3 favoured; the co-reactant by itself, from the clean face, goes on depositing its own metal", "250 to 650 °C": "no growth of Al3Ta, with solid Al2O3 favoured; the co-reactant by itself, from the clean face, goes on depositing its own metal"}}, "one_simulated_cycle": {"about": "Cycle 100 of rev-vdW-DF2's simulation at 150 °C, on each nm². Only the largest amounts are given.", "doses": [{"dose": "Ta(CH3O)5", "gases_given_off_less_taken_up": {"Ta(CH3O)5(g)": -0.29, "[Ta(CH3O)5]2(g)": -0.21, "H2(g)": 0.2, "Al(C2H5)3(g)": 0.2}, "left_after_its_purge": {"H*": 2.1, "Ta(CH3O)5*": 1.7, "Al(C2H5)2(CH3O)*": 0.87, "Ta(CH3O)4*": 0.13, "O*": 0.072}, "change_in_solids": {"Ta(s)": 0.34, "Ta2Al(s)": -0.17}}, {"dose": "Al(C2H5)3", "gases_given_off_less_taken_up": {"Al(C2H5)3(g)": -2.3, "Al(C2H5)2(CH3O)(g)": 2.1, "C2H4(g)": 1.7, "H2(g)": 0.45, "C2H6(g)": 0.41, "Ta(CH3O)5(g)": 0.29}, "left_after_its_purge": {"H*": 2.5, "Ta(CH3O)4*": 1.0, "CH3O*": 0.92, "Al(C2H5)2(CH3O)*": 0.87, "C2H5*": 0.57, "Ta(CH3O)5*": 0.11}, "change_in_solids": {"Ta2Al(s)": 0.18, "Ta(s)": 0.065}}]}, "simulated_window_up_to_400_°C": {"rev-vdW-DF2": "none", "r²SCAN+rVV10": "none", "optB88-vdW": "none", "RPBE": "none", "agreement": "No functional has one.", "rev-vdW-DF2, if every adsorbate crowds every other": "none"}}